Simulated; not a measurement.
{"series": "Monolayers of α-In₂Se₃'s type, with X–In–Se–In–Se from the bottom", "what_changes": "the element X", "about": "These values are gathered from the members' own records, and the series may have further members that aren't given here. A pair of members is compared in the methods that have both. The methods disagree on it if two put it in opposite orders, each by more than any stated margin, and it's otherwise too close to tell if one is within that margin. Signs are counted likewise. A percentage is null where the mean size is within the margin. Agreement between methods doesn't show that they're right.", "quantities": [{"quantity": "the size of the polarisation, in pC/m", "methods_and_checks": ["Plane-wave PAW DFT in VASP, for free-standing layers with static nuclei, each in its method's own structure. Any values in HSE06 or the RPA are instead single points on the r²SCAN+rVV10 structures. Each layer's type of structure is assumed, and it may never have been made in that form. The cell is hexagonal, with 5 atoms. In the polar form the planes are stacked as AbBcA from the bottom, so that the lower metal is fourfold and the upper one sixfold, and reversal swaps those. The polar shift is the middle anion's height over the metals' mean. A metal counts as sixfold if its second distance to that anion is under 1.38 times its first, unless both metals' are over 1.3 times and they have slid over 0.3 of the lattice constant from the stacking AbCaB. The barrier is the top of the path over the polar form, with that form's lattice held. Polarisations, energies and gaps weren't checked against measurements. r²SCAN+rVV10's polar displacements are 21% off those measured in bulk crystals."], "members": [{"member": "In₂SSe₂ (S–In–Se–In–Se from the bottom)", "note": "In r²SCAN+rVV10, r²SCAN, PBEsol and LDA another form lies lower. In r²SCAN+rVV10, PBEsol and LDA its path has a deeper well, and so a climb that is greater than the barrier. Its two polarities differ, and r²SCAN+rVV10's barrier back is 25 meV. In PBEsol and LDA its energies are single points with 18×18 k-points, which is finer than in most cases. Its own record lists a doubt.", "r²SCAN+rVV10": 11.27, "r²SCAN": 11.15, "PBEsol": 9.77, "LDA": 10.08, "HSE06": 11.54}, {"member": "In₂Se₃", "note": "In r²SCAN+rVV10, PBEsol and LDA another form lies lower. In LDA its path has a deeper well, and so a climb that is greater than the barrier. In PBEsol and LDA its energies are single points with 18×18 k-points, which is finer than in most cases.", "r²SCAN+rVV10": 12.06, "r²SCAN": 11.89, "PBEsol": 10.91, "LDA": 11.19, "HSE06": 12.36}], "agreement": {"margin": 0.1, "all methods": {"on_each_member's_sign": {"agree": 2, "disagree": 0}, "on_each_pair's_order": {"agree": 1, "disagree": 0}}, "r²SCAN against r²SCAN+rVV10": {"on_each_member's_sign": {"agree": 2, "disagree": 0}, "on_each_pair's_order": {"agree": 1, "disagree": 0}, "mean_difference": -0.145, "mean_absolute_difference_as_percent_of_the_mean_size": 1.2, "mean_absolute_difference_in_changes_between_members_as_percent_of_their_mean_size": 6.3}, "PBEsol against r²SCAN+rVV10": {"on_each_member's_sign": {"agree": 2, "disagree": 0}, "on_each_pair's_order": {"agree": 1, "disagree": 0}, "mean_difference": -1.33, "mean_absolute_difference_as_percent_of_the_mean_size": 11.4, "mean_absolute_difference_in_changes_between_members_as_percent_of_their_mean_size": 44.3}, "LDA against r²SCAN+rVV10": {"on_each_member's_sign": {"agree": 2, "disagree": 0}, "on_each_pair's_order": {"agree": 1, "disagree": 0}, "mean_difference": -1.03, "mean_absolute_difference_as_percent_of_the_mean_size": 8.8, "mean_absolute_difference_in_changes_between_members_as_percent_of_their_mean_size": 40.5}, "HSE06 against r²SCAN+rVV10": {"on_each_member's_sign": {"agree": 2, "disagree": 0}, "on_each_pair's_order": {"agree": 1, "disagree": 0}, "mean_difference": 0.285, "mean_absolute_difference_as_percent_of_the_mean_size": 2.4, "mean_absolute_difference_in_changes_between_members_as_percent_of_their_mean_size": 3.8}}}, {"quantity": "the barrier to uniform reversal with the lattice held, in meV per cell", "methods_and_checks": ["Plane-wave PAW DFT in VASP, for free-standing layers with static nuclei, each in its method's own structure. Any values in HSE06 or the RPA are instead single points on the r²SCAN+rVV10 structures. Each layer's type of structure is assumed, and it may never have been made in that form. The cell is hexagonal, with 5 atoms. In the polar form the planes are stacked as AbBcA from the bottom, so that the lower metal is fourfold and the upper one sixfold, and reversal swaps those. The polar shift is the middle anion's height over the metals' mean. A metal counts as sixfold if its second distance to that anion is under 1.38 times its first, unless both metals' are over 1.3 times and they have slid over 0.3 of the lattice constant from the stacking AbCaB. The barrier is the top of the path over the polar form, with that form's lattice held. Polarisations, energies and gaps weren't checked against measurements. r²SCAN+rVV10's polar displacements are 21% off those measured in bulk crystals."], "members": [{"member": "In₂SSe₂ (S–In–Se–In–Se from the bottom)", "note": "In r²SCAN+rVV10, r²SCAN, PBEsol and LDA another form lies lower. In r²SCAN+rVV10, PBEsol and LDA its path has a deeper well, and so a climb that is greater than the barrier. Its two polarities differ, and r²SCAN+rVV10's barrier back is 25 meV. In PBEsol and LDA its energies are single points with 18×18 k-points, which is finer than in most cases. Its own record lists a doubt.", "r²SCAN+rVV10": 31.81, "r²SCAN": 47.71, "PBEsol": 36.3, "LDA": 33.31, "HSE06": 56.4}, {"member": "In₂Se₃", "note": "In r²SCAN+rVV10, PBEsol and LDA another form lies lower. In LDA its path has a deeper well, and so a climb that is greater than the barrier. In PBEsol and LDA its energies are single points with 18×18 k-points, which is finer than in most cases.", "r²SCAN+rVV10": 36.13, "r²SCAN": 56.67, "PBEsol": 40.76, "LDA": 37.96, "HSE06": 75.16, "RPA@PBEsol": 35.7}], "agreement": {"margin": 0.5, "all methods": {"on_each_member's_sign": {"agree": 2, "disagree": 0}, "on_each_pair's_order": {"agree": 1, "disagree": 0}}, "r²SCAN against r²SCAN+rVV10": {"on_each_member's_sign": {"agree": 2, "disagree": 0}, "on_each_pair's_order": {"agree": 1, "disagree": 0}, "mean_difference": 18.2, "mean_absolute_difference_as_percent_of_the_mean_size": 53.6, "mean_absolute_difference_in_changes_between_members_as_percent_of_their_mean_size": 107.4}, "PBEsol against r²SCAN+rVV10": {"on_each_member's_sign": {"agree": 2, "disagree": 0}, "on_each_pair's_order": {"agree": 1, "disagree": 0}, "mean_difference": 4.56, "mean_absolute_difference_as_percent_of_the_mean_size": 13.4, "mean_absolute_difference_in_changes_between_members_as_percent_of_their_mean_size": 3.2}, "LDA against r²SCAN+rVV10": {"on_each_member's_sign": {"agree": 2, "disagree": 0}, "on_each_pair's_order": {"agree": 1, "disagree": 0}, "mean_difference": 1.67, "mean_absolute_difference_as_percent_of_the_mean_size": 4.9, "mean_absolute_difference_in_changes_between_members_as_percent_of_their_mean_size": 7.6}, "HSE06 against r²SCAN+rVV10": {"on_each_member's_sign": {"agree": 2, "disagree": 0}, "on_each_pair's_order": {"agree": 1, "disagree": 0}, "mean_difference": 31.8, "mean_absolute_difference_as_percent_of_the_mean_size": 93.6, "mean_absolute_difference_in_changes_between_members_as_percent_of_their_mean_size": 334.3}}}, {"quantity": "the energy with sixfold metals and the middle anion centred (AbCaB) over the polar form's, on that form's lattice, in meV per cell", "methods_and_checks": ["Plane-wave PAW DFT in VASP, for free-standing layers with static nuclei, each in its method's own structure. Any values in HSE06 or the RPA are instead single points on the r²SCAN+rVV10 structures. Each layer's type of structure is assumed, and it may never have been made in that form. The cell is hexagonal, with 5 atoms. In the polar form the planes are stacked as AbBcA from the bottom, so that the lower metal is fourfold and the upper one sixfold, and reversal swaps those. The polar shift is the middle anion's height over the metals' mean. A metal counts as sixfold if its second distance to that anion is under 1.38 times its first, unless both metals' are over 1.3 times and they have slid over 0.3 of the lattice constant from the stacking AbCaB. The barrier is the top of the path over the polar form, with that form's lattice held. Polarisations, energies and gaps weren't checked against measurements. r²SCAN+rVV10's polar displacements are 21% off those measured in bulk crystals."], "members": [{"member": "In₂SSe₂ (S–In–Se–In–Se from the bottom)", "note": "In r²SCAN+rVV10, r²SCAN, PBEsol and LDA another form lies lower. In r²SCAN+rVV10, PBEsol and LDA its path has a deeper well, and so a climb that is greater than the barrier. Its two polarities differ, and r²SCAN+rVV10's barrier back is 25 meV. In PBEsol and LDA its energies are single points with 18×18 k-points, which is finer than in most cases. Its own record lists a doubt.", "r²SCAN+rVV10": 24.33, "r²SCAN": 84.56, "PBEsol": 6.11, "LDA": -20.53, "HSE06": 131.92}, {"member": "In₂Se₃", "note": "In r²SCAN+rVV10, PBEsol and LDA another form lies lower. In LDA its path has a deeper well, and so a climb that is greater than the barrier. In PBEsol and LDA its energies are single points with 18×18 k-points, which is finer than in most cases.", "r²SCAN+rVV10": 88.73, "r²SCAN": 152.19, "PBEsol": 70.8, "LDA": 43.89, "HSE06": 198.87}], "agreement": {"margin": 0.5, "all methods": {"on_each_member's_sign": {"agree": 1, "disagree": 1}, "on_each_pair's_order": {"agree": 1, "disagree": 0}}, "r²SCAN against r²SCAN+rVV10": {"on_each_member's_sign": {"agree": 2, "disagree": 0}, "on_each_pair's_order": {"agree": 1, "disagree": 0}, "mean_difference": 61.8, "mean_absolute_difference_as_percent_of_the_mean_size": 109.4, "mean_absolute_difference_in_changes_between_members_as_percent_of_their_mean_size": 5.0}, "PBEsol against r²SCAN+rVV10": {"on_each_member's_sign": {"agree": 2, "disagree": 0}, "on_each_pair's_order": {"agree": 1, "disagree": 0}, "mean_difference": -18.1, "mean_absolute_difference_as_percent_of_the_mean_size": 32.0, "mean_absolute_difference_in_changes_between_members_as_percent_of_their_mean_size": 0.5}, "LDA against r²SCAN+rVV10": {"on_each_member's_sign": {"agree": 1, "disagree": 1}, "on_each_pair's_order": {"agree": 1, "disagree": 0}, "mean_difference": -44.9, "mean_absolute_difference_as_percent_of_the_mean_size": 79.3, "mean_absolute_difference_in_changes_between_members_as_percent_of_their_mean_size": 0.0}, "HSE06 against r²SCAN+rVV10": {"on_each_member's_sign": {"agree": 2, "disagree": 0}, "on_each_pair's_order": {"agree": 1, "disagree": 0}, "mean_difference": 109.0, "mean_absolute_difference_as_percent_of_the_mean_size": 192.6, "mean_absolute_difference_in_changes_between_members_as_percent_of_their_mean_size": 4.0}}}, {"quantity": "the polar shift, in Å", "methods_and_checks": ["Plane-wave PAW DFT in VASP, for free-standing layers with static nuclei, each in its method's own structure. Any values in HSE06 or the RPA are instead single points on the r²SCAN+rVV10 structures. Each layer's type of structure is assumed, and it may never have been made in that form. The cell is hexagonal, with 5 atoms. In the polar form the planes are stacked as AbBcA from the bottom, so that the lower metal is fourfold and the upper one sixfold, and reversal swaps those. The polar shift is the middle anion's height over the metals' mean. A metal counts as sixfold if its second distance to that anion is under 1.38 times its first, unless both metals' are over 1.3 times and they have slid over 0.3 of the lattice constant from the stacking AbCaB. The barrier is the top of the path over the polar form, with that form's lattice held. Polarisations, energies and gaps weren't checked against measurements. r²SCAN+rVV10's polar displacements are 21% off those measured in bulk crystals."], "members": [{"member": "In₂SSe₂ (S–In–Se–In–Se from the bottom)", "note": "In r²SCAN+rVV10, r²SCAN, PBEsol and LDA another form lies lower. In r²SCAN+rVV10, PBEsol and LDA its path has a deeper well, and so a climb that is greater than the barrier. Its two polarities differ, and r²SCAN+rVV10's barrier back is 25 meV. In PBEsol and LDA its energies are single points with 18×18 k-points, which is finer than in most cases. Its own record lists a doubt.", "r²SCAN+rVV10": 0.402, "r²SCAN": 0.404, "PBEsol": 0.419, "LDA": 0.416}, {"member": "In₂Se₃", "note": "In r²SCAN+rVV10, PBEsol and LDA another form lies lower. In LDA its path has a deeper well, and so a climb that is greater than the barrier. In PBEsol and LDA its energies are single points with 18×18 k-points, which is finer than in most cases.", "r²SCAN+rVV10": 0.412, "r²SCAN": 0.413, "PBEsol": 0.429, "LDA": 0.426}], "agreement": {"margin": 0.01, "all methods": {"on_each_member's_sign": {"agree": 2, "disagree": 0}, "on_each_pair's_order": {"agree": 0, "disagree": 0, "too_close_to_tell": 1}}, "r²SCAN against r²SCAN+rVV10": {"on_each_member's_sign": {"agree": 2, "disagree": 0}, "on_each_pair's_order": {"agree": 0, "disagree": 0, "too_close_to_tell": 1}, "mean_difference": 0.0015, "mean_absolute_difference_as_percent_of_the_mean_size": 0.4, "mean_absolute_difference_in_changes_between_members_as_percent_of_their_mean_size": null}, "PBEsol against r²SCAN+rVV10": {"on_each_member's_sign": {"agree": 2, "disagree": 0}, "on_each_pair's_order": {"agree": 0, "disagree": 0, "too_close_to_tell": 1}, "mean_difference": 0.017, "mean_absolute_difference_as_percent_of_the_mean_size": 4.2, "mean_absolute_difference_in_changes_between_members_as_percent_of_their_mean_size": null}, "LDA against r²SCAN+rVV10": {"on_each_member's_sign": {"agree": 2, "disagree": 0}, "on_each_pair's_order": {"agree": 0, "disagree": 0, "too_close_to_tell": 1}, "mean_difference": 0.014, "mean_absolute_difference_as_percent_of_the_mean_size": 3.4, "mean_absolute_difference_in_changes_between_members_as_percent_of_their_mean_size": null}}}, {"quantity": "the gap, in eV", "methods_and_checks": ["Plane-wave PAW DFT in VASP, for free-standing layers with static nuclei, each in its method's own structure. Any values in HSE06 or the RPA are instead single points on the r²SCAN+rVV10 structures. Each layer's type of structure is assumed, and it may never have been made in that form. The cell is hexagonal, with 5 atoms. In the polar form the planes are stacked as AbBcA from the bottom, so that the lower metal is fourfold and the upper one sixfold, and reversal swaps those. The polar shift is the middle anion's height over the metals' mean. A metal counts as sixfold if its second distance to that anion is under 1.38 times its first, unless both metals' are over 1.3 times and they have slid over 0.3 of the lattice constant from the stacking AbCaB. The barrier is the top of the path over the polar form, with that form's lattice held. Polarisations, energies and gaps weren't checked against measurements. r²SCAN+rVV10's polar displacements are 21% off those measured in bulk crystals."], "members": [{"member": "In₂SSe₂ (S–In–Se–In–Se from the bottom)", "note": "In r²SCAN+rVV10, r²SCAN, PBEsol and LDA another form lies lower. In r²SCAN+rVV10, PBEsol and LDA its path has a deeper well, and so a climb that is greater than the barrier. Its two polarities differ, and r²SCAN+rVV10's barrier back is 25 meV. In PBEsol and LDA its energies are single points with 18×18 k-points, which is finer than in most cases. Its own record lists a doubt.", "r²SCAN+rVV10": 0.884, "r²SCAN": 0.884, "PBEsol": 0.5, "PBEsol with spin–orbit coupling": 0.438, "LDA": 0.45, "HSE06": 1.263}, {"member": "In₂Se₃", "note": "In r²SCAN+rVV10, PBEsol and LDA another form lies lower. In LDA its path has a deeper well, and so a climb that is greater than the barrier. In PBEsol and LDA its energies are single points with 18×18 k-points, which is finer than in most cases.", "r²SCAN+rVV10": 1.203, "r²SCAN": 1.196, "PBEsol": 0.796, "PBEsol with spin–orbit coupling": 0.768, "LDA": 0.752, "HSE06": 1.56}], "agreement": {"margin": 0.02, "all methods": {"on_each_member's_sign": {"agree": 2, "disagree": 0}, "on_each_pair's_order": {"agree": 1, "disagree": 0}}, "r²SCAN against r²SCAN+rVV10": {"on_each_member's_sign": {"agree": 2, "disagree": 0}, "on_each_pair's_order": {"agree": 1, "disagree": 0}, "mean_difference": -0.0035, "mean_absolute_difference_as_percent_of_the_mean_size": 0.3, "mean_absolute_difference_in_changes_between_members_as_percent_of_their_mean_size": 2.2}, "PBEsol against r²SCAN+rVV10": {"on_each_member's_sign": {"agree": 2, "disagree": 0}, "on_each_pair's_order": {"agree": 1, "disagree": 0}, "mean_difference": -0.396, "mean_absolute_difference_as_percent_of_the_mean_size": 37.9, "mean_absolute_difference_in_changes_between_members_as_percent_of_their_mean_size": 7.2}, "PBEsol with spin–orbit coupling against r²SCAN+rVV10": {"on_each_member's_sign": {"agree": 2, "disagree": 0}, "on_each_pair's_order": {"agree": 1, "disagree": 0}, "mean_difference": -0.441, "mean_absolute_difference_as_percent_of_the_mean_size": 42.2, "mean_absolute_difference_in_changes_between_members_as_percent_of_their_mean_size": 3.4}, "LDA against r²SCAN+rVV10": {"on_each_member's_sign": {"agree": 2, "disagree": 0}, "on_each_pair's_order": {"agree": 1, "disagree": 0}, "mean_difference": -0.443, "mean_absolute_difference_as_percent_of_the_mean_size": 42.4, "mean_absolute_difference_in_changes_between_members_as_percent_of_their_mean_size": 5.3}, "HSE06 against r²SCAN+rVV10": {"on_each_member's_sign": {"agree": 2, "disagree": 0}, "on_each_pair's_order": {"agree": 1, "disagree": 0}, "mean_difference": 0.368, "mean_absolute_difference_as_percent_of_the_mean_size": 35.3, "mean_absolute_difference_in_changes_between_members_as_percent_of_their_mean_size": 6.9}}}]}